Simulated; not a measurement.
{"formula": "Ba6IrP", "space_group": "P-31m", "property": "relaxed structure and formation energy", "method": {"name": "r²SCAN+rVV10", "program": "our DFT code", "known_error": "On crystals of molecules or chains in our tests, it missed measured formation enthalpies by 0.07 eV per atom and volumes by 3% on average. Its competing phases and elements may have used any of our builds. Put on one zero, their energies agreed within 0.13 meV per atom in nine of ten, but about one magnetic run in fifty ended in another state."}, "notes": ["A learned potential took the relaxation's first steps, and DFT finished it. No distortion of lower symmetry was looked for, except any that an order of spins or orbitals brings, so the crystal may be unstable against one.", "The values with spin–orbit coupling rest on a further run, with no atom moved and the spins started along c. All the others leave it out. In our tests on six compounds, our DFT code and VASP differed by 0.01 eV per atom on average in the coupling's effect on the formation energy.", "The hull is built from a list of measured and predicted phases of these elements, in the same method. Most of those were relaxed by a learned potential and then loosely by DFT, which in a few left the potential's cell as it was.", "In our tests the cohesive energies of 22 transition metals missed by 0.4 eV per atom on average, and a compound carries its elements' errors in proportion.", "The states at the Fermi level are averaged over about 0.1 eV.", "The formation energy is relative to bcc Ba, fcc Ir and black P (measured enthalpies usually start from red P or else from white P, which lies higher).", "Our list of phases has no other structure of this formula, so none was compared.", "r²SCAN+rVV10 can give a metal moments that are too large, or that the real one lacks, and can choose the wrong order."], "caution": "Some of these results are doubtful; see the notes after them.", "structure": {"cell": {"a": 7.861, "c": 7.878}, "sites": [["Ba", "6k", 0.3016, 0, 0.2402], ["Ir", "1a", 0, 0, 0], ["P", "1b", 0, 0, 0.5]], "relaxed_in": "r²SCAN+rVV10", "before_relaxation": {"source": "a calculated one from the Alexandria database", "space_group": "P-31m", "cell": {"a": 7.988, "c": 7.983}, "sites": [["Ba", "6k", 0.3, 0, 0.2422], ["Ir", "1a", 0, 0, 0], ["P", "1b", 0, 0, 0.5]]}}, "values": {"formation_energy_eV_per_atom": -0.407, "energy_above_hull_meV_per_atom": 107, "cohesive_energy_eV_per_atom": 3.47, "band_gap_eV": 0.0, "states_at_fermi_level_per_eV_per_atom": 0.74, "unenhanced_sommerfeld_coefficient_mJ_per_K2_per_mol_of_atoms": 1.73, "density_g_per_cm3": 4.12, "volume_Å3_per_atom": 52.71, "magnetic_order": "ferromagnetic", "kind_of_order_is_decided_in_this_method": false, "net_moment_μB_per_formula_unit": 0.75, "formation_energy_with_spin_orbit_eV_per_atom": -0.392, "band_gap_with_spin_orbit_eV": 0.0, "states_at_fermi_level_with_spin_orbit_per_eV_per_atom": 0.75, "dimensions_of_bonding": 1, "is_polar": false, "nearest_neighbours_Å": {"Ba–Ir": 3.03, "Ba–P": 3.13}, "neighbours": {"Ba": "1 Ir at 3.03 Å and 1 P at 3.13 Å (Ir–Ba–P 79°)", "Ir": "6 Ba at 3.03 Å [octahedron, angles 85 to 95°]", "P": "6 Ba at 3.13 Å [PBa₆ octahedron, angles 82 to 98°]"}, "lowest_mixture_of_other_formulas": [{"formula": "Ba6Ir", "space_group": "Pnma", "share_of_atoms": 0.575, "formation_energy_eV_per_atom": -0.159, "structure_is_from": "Alexandria"}, {"formula": "Ba5P3", "space_group": "P6_3/mcm", "share_of_atoms": 0.333, "formation_energy_eV_per_atom": -1.191, "structure_is_by_analogy": true}, {"formula": "Ba8Ir7", "space_group": "P-6m2", "share_of_atoms": 0.092, "formation_energy_eV_per_atom": -0.282, "structure_is_from": "our own calculations"}], "energy_above_that_mixture_meV_per_atom": 107}, "notes_on_the_results": {"notes": ["The strongest bonds, judged by their lengths, form chains, and the shortest contact between those is Ba–Ba at 4.77 Å.", "The magnetic order is undecided, since no order with opposed spins was tried."]}, "run_times": {"relaxation_and_ground_state": ["The learned potential PET-MAD, first guess at the structure, which DFT may not use (8 atoms): 14 s on 4 vCPUs (Intel Xeon).", "Our DFT code, r²SCAN+rVV10 single point, 4 runs (8 atoms): from 7 s (96 k-points, light settings) to 1.8 min (96 k-points, spin-polarised, light settings) on 4 vCPUs, summing to 3.5 min.", "Our DFT code, r²SCAN+rVV10 relaxation, 5 runs (8 atoms): from 13 s (7×7×7 k-mesh, 4 steps) to 78 s (7×7×7 k-mesh, spin-polarised, 5 steps) on 16 vCPUs, summing to 3.7 min.", "Our DFT code, r²SCAN+rVV10 single point with band energies (8 atoms, 7×7×7 k-mesh, bands at 106 k-points, spin-polarised): 28 s on 16 vCPUs (AMD EPYC).", "Our DFT code, r²SCAN+rVV10 single point with density of states (8 atoms, 4×4×4 k-mesh, 8×8×8 k-mesh for the density of states, spin-polarised): 19 s on 16 vCPUs (Intel Xeon).", "Our DFT code, r²SCAN+rVV10+SOC single point with density of states (8 atoms, 4×4×4 k-mesh, 8×8×8 k-mesh for the density of states): 41 s on 16 vCPUs (AMD EPYC).", "Together these used 98 vCPU-minutes."]}}